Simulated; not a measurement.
{"material": "amorphous Nd₀.₇Al₀.₃O₁.₅ on 4H-SiC", "family": "amorphous insulators on GaN and silicon carbide", "design": {"channel": "4H-SiC", "host": "Nd", "guest": "Al", "share": 0.3, "nitrogen": 0}, "what": "one cell of amorphous Nd₀.₇Al₀.₃O₁.₅", "formula": "Al12Nd28O60", "method": "Quenched from the melt with the learned potential PET-MAD, which also gave the vibrations, and relaxed with its cell in r²SCAN (our DFT code). The gap with vibrations is from one snapshot, so its difference from the gap at rest is noisy. A gap is at Γ. It passes over one filled level for every 20 anions, and up to as many empty ones that are spread over fewer than ten atoms. The optical permittivity is from r²SCAN in VASP.", "check_against_measurements": {"summary": "Barriers for holes were compared with 18 photoemission values from three groups, mostly of simple oxides on GaN. A change of insulator within one group's values was 0.63 eV off, against 1.03 eV for predicting no change, but among the metal oxides alone it was hardly better than predicting no change. Barriers for electrons failed the same check (1.6 eV off, no better than no change), and oxynitrides, the interface's own dipole and the other properties are unchecked.", "properties": {"barrier for holes": {"bar": "missed, with an error in a change of 0.63 eV, where 0.5 was allowed and predicting no change gives 1.03", "least_change_taken_as_resolved": "0.65 eV"}}, "failed": {"barrier for electrons": "an error in a change of 1.63 eV, against a bar of 0.50 and 1.60 for predicting no change"}}, "known_limit": "Against 12 measured cases on GaN and SiC, ten of this method's conduction edges were within about 0.8 eV, as often high as low. MgO's was about 3 eV too low, and that of an oxide of Al and Ti 1.5 eV too high. So a change in the barrier for electrons between insulators was no better than predicting none. Where our DFT code holds a lanthanide's 4f shell in the core, it uses pslibrary's PAW files with an added f projector. That projector was set by agreement with VASP, so a repeat in VASP isn't wholly independent.", "caveats": ["The learned potential treated Nd as La. DFT has Nd with its 4f shell in the core, so the edges leave out any 4f levels.", "By our own rule, a cell is partly crystallised if its cations' strongest Bragg peak is over half a perfect crystal's. Glassy ones have 0.15 to 0.4 of it, and some lie between.", "The hybrid's gaps of these glasses can miss those of real films by about 2 eV either way. Silica's is 9.9 eV against a measured 8.9 (Afanas'ev and Stesmans, 2000), and MgO's barriers on GaN are 2.3 eV for holes and 0.1 for electrons, against a measured 1.2 and 2.8 (Supardan and colleagues, 2019)."], "quench_ps": 13.8, "partly_crystallised": false, "density_g_cm3": 5.93, "optical_permittivity_zz": 3.832, "gap_ev": {"r2scan": 4.038, "hse06": 5.008, "dielectric_dependent_pbe0": 5.838, "dielectric_dependent_pbe0_with_vibrations": 5.762}, "cations": {"Al": {"anions_around": 4.0, "median_bond_angstrom": 1.764}, "Nd": {"anions_around": 6.75, "median_bond_angstrom": 2.446}}, "largest_force_left_ev_angstrom": 0.033, "structure_from_learned_potential": {"lattice_angstrom": [[11.605, 0.0, 0.0], [0.0, 11.605, 0.0], [0.0, 0.0, 11.605]], "sites_fractional": [["O", 0.5857, 0.7862, 0.2685], ["Al", 0.2783, 0.4758, 0.2707], ["Nd", 0.1595, 0.9596, 0.7214], ["Al", 0.5074, 0.7421, 0.9386], ["O", 0.9271, 0.3698, 0.3051], ["O", 0.9212, 0.5664, 0.8399], ["O", 0.6393, 0.4287, 0.8386], ["Al", 0.1295, 0.294, 0.5417], ["Al", 0.4852, 0.0826, 0.7383], ["Nd", 0.0061, 0.5315, 0.6614], ["O", 0.6022, 0.0167, 0.6639], ["O", 0.7743, 0.5465, 0.3551], ["Nd", 0.2904, 0.6114, 0.7953], ["Nd", 0.4035, 0.9205, 0.283], ["O", 0.2645, 0.7548, 0.214], ["O", 0.5513, 0.1041, 0.8709], ["O", 0.1277, 0.4776, 0.2789], ["O", 0.3341, 0.5278, 0.1421], ["Nd", 0.5324, 0.816, 0.6101], ["O", 0.3277, 0.3365, 0.2726], ["Nd", 0.7127, 0.7509, 0.1026], ["Al", 0.2917, 0.5169, 0.5353], ["O", 0.1467, 0.4697, 0.8023], ["O", 0.0455, 0.2557, 0.8644], ["O", 0.5957, 0.0247, 0.2381], ["Nd", 0.019, 0.4362, 0.9753], ["O", 0.7941, 0.5011, 0.6125], ["Nd", 0.7229, 0.6184, 0.8036], ["O", 0.6546, 0.6813, 0.5156], ["Nd", 0.0752, 0.0418, 0.391], ["O", 0.3853, 0.4351, 0.8427], ["O", 0.7172, 0.2665, 0.3068], ["Nd", 0.5189, 0.4011, 0.6758], ["O", 0.916, 0.6694, 0.4989], ["O", 0.6032, 0.271, 0.0846], ["O", 0.4247, 0.218, 0.6972], ["O", 0.3732, 0.9935, 0.678], ["Nd", 0.3417, 0.1328, 0.5237], ["O", 0.7981, 0.7665, 0.9228], ["O", 0.5879, 0.8641, 0.9798], ["O", 0.7902, 0.1342, 0.5222], ["Nd", 0.7834, 0.1146, 0.1956], ["Nd", 0.8006, 0.3364, 0.4703], ["O", 0.4117, 0.7778, 0.448], ["Nd", 0.9435, 0.1502, 0.6874], ["O", 0.9716, 0.0506, 0.2204], ["Al", 0.2779, 0.2366, 0.1672], ["O", 0.1628, 0.1693, 0.6267], ["O", 0.9934, 0.3428, 0.5841], ["Al", 0.2717, 0.6551, 0.0982], ["O", 0.2104, 0.0573, 0.8925], ["O", 0.1813, 0.6148, 0.575], ["Nd", 0.9901, 0.7435, 0.9504], ["O", 0.0517, 0.911, 0.0696], ["O", 0.1683, 0.7895, 0.8206], ["O", 0.8951, 0.54, 0.1022], ["O", 0.5785, 0.4001, 0.475], ["O", 0.3634, 0.7066, 0.9824], ["O", 0.2568, 0.3721, 0.5553], ["Nd", 0.7599, 0.4166, 0.1759], ["O", 0.7772, 0.1498, 0.7698], ["O", 0.3253, 0.5535, 0.3912], ["O", 0.9744, 0.9963, 0.8208], ["O", 0.596, 0.6253, 0.9905], ["O", 0.2514, 0.9637, 0.4346], ["Nd", 0.7207, 0.2575, 0.9135], ["Nd", 0.2504, 0.2752, 0.8303], ["Nd", 0.2361, 0.8893, 0.9997], ["Nd", 0.0071, 0.1063, 0.9955], ["O", 0.8039, 0.9074, 0.2647], ["Al", 0.0704, 0.333, 0.2801], ["Nd", 0.5217, 0.2827, 0.3184], ["O", 0.1173, 0.2457, 0.3987], ["Al", 0.6619, 0.9086, 0.3128], ["O", 0.9143, 0.7564, 0.1467], ["Al", 0.6524, 0.0709, 0.5301], ["O", 0.037, 0.8436, 0.3328], ["O", 0.5064, 0.722, 0.7883], ["Al", 0.7792, 0.5999, 0.4985], ["Nd", 0.8518, 0.8578, 0.5294], ["O", 0.531, 0.1387, 0.4699], ["Nd", 0.7311, 0.9549, 0.8431], ["O", 0.7909, 0.0631, 0.0076], ["O", 0.14, 0.6285, 0.0285], ["O", 0.3898, 0.9331, 0.0934], ["O", 0.6629, 0.9324, 0.4615], ["O", 0.1261, 0.2619, 0.1553], ["O", 0.3486, 0.1188, 0.2349], ["Nd", 0.5356, 0.6025, 0.3705], ["O", 0.343, 0.2583, 0.03], ["O", 0.7503, 0.813, 0.6883], ["O", 0.4075, 0.5555, 0.6225], ["Nd", 0.2178, 0.7519, 0.4163], ["Nd", 0.4932, 0.0919, 0.0561], ["Al", 0.9616, 0.8914, 0.2038], ["O", 0.0055, 0.9762, 0.57], ["Nd", 0.9647, 0.6101, 0.276], ["O", 0.8711, 0.2943, 0.0454], ["O", 0.5651, 0.4706, 0.2215], ["Nd", 0.4824, 0.4404, 0.0227]]}, "structure_after_r2scan": {"lattice_angstrom": [[11.716, 0.083, -0.022], [0.083, 10.986, 0.294], [-0.022, 0.294, 11.588]], "sites_fractional": [["O", 0.5876, 0.7849, 0.2539], ["Al", 0.2867, 0.4664, 0.2847], ["Nd", 0.1546, 0.9421, 0.6738], ["Al", 0.515, 0.7304, 0.9409], ["O", 0.9324, 0.3926, 0.305], ["O", 0.9334, 0.5838, 0.8347], ["O", 0.651, 0.4276, 0.8382], ["Al", 0.105, 0.287, 0.5434], ["Al", 0.4555, 0.0868, 0.7379], ["Nd", 0.0031, 0.5314, 0.6591], ["O", 0.5572, 0.0064, 0.6589], ["O", 0.7715, 0.551, 0.3542], ["Nd", 0.2852, 0.6031, 0.8077], ["Nd", 0.3999, 0.9082, 0.2619], ["O", 0.2846, 0.7445, 0.211], ["O", 0.5366, 0.1323, 0.8519], ["O", 0.1368, 0.4932, 0.2956], ["O", 0.3362, 0.5093, 0.1466], ["Nd", 0.5294, 0.7993, 0.6017], ["O", 0.3273, 0.3127, 0.3195], ["Nd", 0.7283, 0.7649, 0.0933], ["Al", 0.289, 0.5118, 0.5461], ["O", 0.1437, 0.459, 0.8013], ["O", 0.9687, 0.269, 0.8537], ["O", 0.5884, 0.0375, 0.2396], ["Nd", 0.0185, 0.4503, 0.9769], ["O", 0.8026, 0.5118, 0.6209], ["Nd", 0.7346, 0.6254, 0.8007], ["O", 0.6518, 0.6803, 0.5088], ["Nd", 0.0876, 0.0305, 0.3747], ["O", 0.3852, 0.4139, 0.8584], ["O", 0.7332, 0.2522, 0.3074], ["Nd", 0.5263, 0.3925, 0.6896], ["O", 0.9137, 0.6836, 0.4865], ["O", 0.6365, 0.2793, 0.0776], ["O", 0.4046, 0.224, 0.6682], ["O", 0.3353, 0.994, 0.755], ["Nd", 0.3201, 0.169, 0.4863], ["O", 0.8014, 0.7842, 0.9125], ["O", 0.5753, 0.8686, 0.978], ["O", 0.76, 0.1267, 0.537], ["Nd", 0.7992, 0.1048, 0.1905], ["Nd", 0.7865, 0.3341, 0.4741], ["O", 0.4189, 0.7738, 0.4373], ["Nd", 0.9334, 0.1405, 0.6932], ["O", 0.9906, 0.0401, 0.1942], ["Al", 0.2809, 0.2199, 0.1989], ["O", 0.1498, 0.1618, 0.6352], ["O", 0.9727, 0.3374, 0.5838], ["Al", 0.2741, 0.6485, 0.0935], ["O", 0.21, 0.1372, 0.9363], ["O", 0.178, 0.6179, 0.5745], ["Nd", 0.0005, 0.7709, 0.9278], ["O", 0.1031, 0.9078, 0.0441], ["O", 0.1703, 0.7808, 0.8062], ["O", 0.8896, 0.5565, 0.096], ["O", 0.5975, 0.4007, 0.4954], ["O", 0.3687, 0.7017, 0.9759], ["O", 0.2292, 0.3687, 0.5612], ["Nd", 0.7672, 0.4187, 0.1783], ["O", 0.767, 0.1333, 0.7733], ["O", 0.3391, 0.5421, 0.4037], ["O", 0.0107, 0.9889, 0.8212], ["O", 0.6118, 0.6195, 0.005], ["O", 0.2329, 0.9424, 0.4872], ["Nd", 0.7589, 0.2612, 0.9132], ["Nd", 0.2473, 0.2773, 0.7935], ["Nd", 0.2698, 0.9289, 0.9418], ["Nd", 0.0302, 0.119, 0.9935], ["O", 0.797, 0.9126, 0.3036], ["Al", 0.0719, 0.346, 0.2829], ["Nd", 0.5376, 0.261, 0.2871], ["O", 0.1055, 0.2405, 0.4022], ["Al", 0.65, 0.909, 0.3171], ["O", 0.9252, 0.7825, 0.1311], ["Al", 0.6202, 0.0715, 0.5298], ["O", 0.0717, 0.8268, 0.3092], ["O", 0.5278, 0.7139, 0.7915], ["Al", 0.7815, 0.6066, 0.4963], ["Nd", 0.832, 0.8796, 0.5123], ["O", 0.5053, 0.1436, 0.4562], ["Nd", 0.6958, 0.9516, 0.8279], ["O", 0.7457, 0.0486, 0.0135], ["O", 0.1461, 0.6178, 0.0164], ["O", 0.3834, 0.9698, 0.0811], ["O", 0.6329, 0.9302, 0.4641], ["O", 0.1418, 0.2824, 0.1622], ["O", 0.2743, 0.0826, 0.2878], ["Nd", 0.5421, 0.5944, 0.3686], ["O", 0.4088, 0.2391, 0.1209], ["O", 0.74, 0.8173, 0.6785], ["O", 0.3977, 0.5465, 0.6406], ["Nd", 0.2283, 0.7396, 0.4124], ["Nd", 0.5356, 0.0856, 0.0413], ["Al", 0.0249, 0.8851, 0.1724], ["O", 0.9911, 0.9877, 0.5497], ["Nd", 0.9598, 0.6178, 0.2798], ["O", 0.8872, 0.278, 0.0731], ["O", 0.5695, 0.4603, 0.2245], ["Nd", 0.4954, 0.4316, 0.0273]]}, "run_times": ["r²SCAN and HSE06 on the channel's crystal in our DFT code (8 atoms): 8 s on 16 vCPUs (Intel Xeon).", "melt, quench and vibrations of the glass with PET-MAD, 6 runs (100 atoms): 1,075 to 3,062 s each on 4 vCPUs (AMD EPYC, Intel Xeon).", "r²SCAN relaxation of the glass in our DFT code, 6 runs (100 atoms): 158 to 390 s each on 16 vCPUs (AMD EPYC, Intel Xeon).", "levels of the glass in our DFT code, once with HSE06 and twice with dielectric-dependent PBE0, 6 runs (100 atoms): 225 to 413 s each on 16 vCPUs (AMD EPYC, Intel Xeon).", "melt and quench of the insulator on the channel with PET-MAD, 10 runs (280 atoms): 734 to 1,767 s each on 16 vCPUs (AMD EPYC, Intel Xeon).", "r²SCAN relaxation of the stack in our DFT code, 10 runs (376 atoms): 254 to 969 s each on 16 vCPUs (AMD EPYC, Intel Xeon)."]}